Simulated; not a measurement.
{"formula": "BaAlSiH", "space_group": "P3m1", "property": "band gap under pressure", "method": {"name": "r²SCAN, from cells of slightly less and more volume with the shape and atoms relaxed, at 0 K", "program": "dft", "known_error": "In our tests of r²SCAN on nine mostly stiff crystals without moments, the gap's dE/d ln V was on average 1.0 eV from the measured one and its dE/dP 7 meV per GPa, though a soft crystal's error per GPa can be many times that."}, "caution": "Some of these results are doubtful; see the notes after them.", "values": {"gap_slope_with_pressure_meV_per_GPa": 0.6, "gap_slope_with_log_volume_eV": -0.03, "least_direct_gap_slope_with_log_volume_eV": -0.7, "hydrostatic_bulk_modulus_GPa": 51.0}, "structure": {"cell": {"a": 4.318, "c": 5.257}, "sites": [["Ba", "1a", 0, 0, 0], ["Al", "1b", "1/3", "2/3", 0.4622], ["Si", "1c", "2/3", "1/3", 0.5419], ["H", "1b", "1/3", "2/3", 0.1338]], "relaxed_in": "r²SCAN", "starting_structure": "a calculated one from the Materials Project"}, "ground_state": {"method": "r²SCAN", "program": "dft", "energy_above_hull_meV_per_atom": 0, "band_gap_eV": 0.97, "magnetic_order": "none"}, "notes_on_the_results": {"notes": ["With 2% less and more volume (steps of 0.02 in ln V), and the shape and atoms relaxed, the pressure changes by +1.06 and −0.98 GPa, which is a bulk modulus of 51.0 GPa. Each 1% of volume changes a by 0.24% and c by 0.53%.", "The r²SCAN gap changes by 0 meV when squeezed and by −1 meV when stretched, so dE/d ln V is −0.03 eV and dE/dP is 0.6 meV per GPa.", "The least direct gap changes by +14 meV when squeezed and by −14 meV when stretched, so its dE/d ln V is −0.70 eV and its dE/dP is 13.8 meV per GPa.", "A slope of under 1 eV in the volume is within the method's error, so even its sign is unsure.", "The remaining notes are on the crystal's structure and ground state.", "At its size, the gap in r²SCAN is typically 20 to 40% too narrow, by our tests, and can be under half the real one."]}, "run_times": {"this_property": ["r²SCAN relaxation in a fixed cell, 5 runs (4 atoms, 525 k-points): from 8 s (1 step) to 15 s (3 steps) on 4 vCPUs (AMD EPYC), summing to 54 s.", "r²SCAN single point with band energies, 3 runs (4 atoms, 135 k-points, bands at 43 k-points): 6 to 7 s each on 4 vCPUs (AMD EPYC), summing to 20 s.", "Together these used 4.9 vCPU-minutes."]}}